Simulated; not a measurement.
{"formula": "Ti2SnO6", "space_group": "P-31m", "property": "Bader charges", "method": {"name": "r²SCAN, with Bader's analysis of the density", "program": "our DFT code", "known_error": "In our tests on over 100 crystals, our DFT code's and VASP's mean charges of an element differed by 0.01 e in the median, and by about 0.3 e at most, in perchlorates, where our DFT code's match a calculation with all the electrons."}, "notes": ["A Bader charge is not an oxidation state: in a salt it's usually smaller, and in an alloy it also counts how the atoms share the space.", "Our own script averages the atoms' charges, and gives any maximum of the density on a bond between two like atoms of a non-metal or metalloid to those atoms.", "The values leave out spin–orbit coupling.", "The remaining notes are on the crystal's structure and ground state.", "The gap in r²SCAN is typically 20 to 30% too narrow, by our tests."], "values": {"mean_charges_e": {"Ti": 2.35, "Sn": 2.64, "O": -1.22}, "mean_basin_volumes_Å3": {"Ti": 6.7, "Sn": 10.1, "O": 12.2}}, "structure": {"cell": {"a": 5.012, "c": 4.449}, "sites": [["Ti", "2c", "1/3", "2/3", 0], ["Sn", "1b", 0, 0, 0.5], ["O", "6k", 0.3435, 0, 0.2356]], "relaxed_in": "r²SCAN", "starting_structure": "a calculated one from the Alexandria database"}, "ground_state": {"method": "r²SCAN", "program": "our DFT code", "energy_above_hull_meV_per_atom": 45, "magnetic_order": "none"}, "run_times": {"this_property": ["Our DFT code, r²SCAN single point with Bader charges (9 atoms, 576 k-points): 11 s on 4 vCPUs (AMD EPYC)."]}}